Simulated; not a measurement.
{"formula": "SrAg2SiF8", "space_group": "P2/m", "property": "spin–orbit splittings at the band edges", "method": {"name": "r²SCAN with spin–orbit coupling", "program": "dft", "known_error": "In our tests on 11 semiconductors with no atom heavier than tellurium, r²SCAN's split-off energies were typically 5% under the measured ones (in Carrier and Wei, arXiv:cond-mat/0403409), while its gaps are usually too narrow, and its spin splittings have had only one test against measurement (Sakano et al., arXiv:1205.3005)."}, "notes": ["The bands, and so the gap, were made self-consistent with spin–orbit coupling, with no atom moved.", "The crystal has an inversion, which with time reversal keeps every level twofold, so no band's spins are split.", "The remaining notes are on the crystal's structure and ground state.", "r²SCAN puts Cu's and Ag's filled d levels too high, so such a compound's gap is typically 1 to 2 eV too narrow, and can close."], "structure": {"cell": {"a": 4.364, "b": 7.034, "c": 5.58, "beta": 95.2}, "sites": [["Ag", "2i", 0, 0.2665, 0], ["Sr", "1g", 0.5, 0, 0.5], ["Si", "1h", 0.5, 0.5, 0.5], ["F", "2m", 0.0046, 0, 0.2576], ["F", "2n", 0.1741, 0.5, 0.3167], ["F", "4o", 0.3669, 0.3245, 0.6744]], "relaxed_in": "r²SCAN", "starting_structure": "a calculated one from the Alexandria database"}, "values": {"r²SCAN_gap_without_the_coupling_eV": 2.54, "r²SCAN_gap_with_the_coupling_eV": 2.5, "valence_top_at": "Γ", "conduction_bottom_at": "Γ", "valence_spin_splitting_meV": 0, "valence_spin_splitting_coefficient_α_eV_Å": 0, "conduction_spin_splitting_meV": 0, "conduction_spin_splitting_coefficient_α_eV_Å": 0}, "ground_state": {"method": "r²SCAN", "program": "dft", "energy_above_hull_meV_per_atom": 80, "magnetic_order": "none"}, "notes_on_the_results": {"notes": ["Without the coupling, neither edge is a threefold level that lies clear of the other bands, so no split-off energy is given."]}, "run_times": {"this_property": ["r²SCAN+SOC single point with band energies (12 atoms, 60 k-points, with a search for the band edges over many further k-points): 10 s on 16 vCPUs (AMD EPYC)."]}}